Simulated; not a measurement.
{"formula": "CoRh2Pd", "space_group": "R3m", "property": "altermagnetism and spin splitting", "method": {"name": "r²SCAN", "program": "dft", "known_error": "Its classing of a given order agreed with a second analysis for all 137 antiferromagnets in our tests, so it is as sure as the calculated order and structure."}, "notes": ["These values belong to the calculated collinear order, which may well not be the real one, and another order would have others.", "The remaining notes are on the crystal's structure and ground state.", "r²SCAN puts the magnetic metals Cr, Fe and Co too low in energy beside many of their compounds, so one that has been made can seem unstable, most of all where that element is among its competing phases.", "r²SCAN can give a metal moments that are too large, or that the real one lacks, and can choose the wrong order."], "caution": "The crystal's structure or ground state is in some doubt; see the notes after the results.", "values": {"is_altermagnet": false, "largest_spin_moment_within_a_sphere_μB": 2.23}, "structure": {"cell": {"a": 2.682, "c": 26.004}, "sites": [["Co", "3a", 0, 0, 0], ["Rh", "3a", 0, 0, 0.2559], ["Rh", "3a", 0, 0, 0.4109], ["Pd", "3a", 0, 0, 0.8335]], "relaxed_in": "r²SCAN", "starting_structure": "a calculated one from the Alexandria database"}, "ground_state": {"method": "r²SCAN", "program": "dft", "energy_above_hull_meV_per_atom": 42, "magnetic_order": "antiferromagnetic", "kind_of_order_is_decided_in_this_method": false}, "notes_on_the_results": {"notes": ["In the calculated order, spins are parallel out to 8.05 Å, and opposed in all of the Co–Co pairs at 8.81 Å and in all at 9.20 Å. The real crystal's pattern can be another.", "It isn't an altermagnet, since a translation takes one spin's atoms to the other's, which makes the two spins' bands the same at every k-point. None of the orders that were searched is one.", "The remaining notes are on the crystal's structure and ground state.", "The magnetic order is undecided, since the lowest states are too close to rank with confidence."]}}